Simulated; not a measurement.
{"formula": "BaHfSe3", "space_group": "C222_1", "property": "optical response and colour of a metal", "method": {"name": "r²SCAN+rVV10", "program": "dft", "known_error": "In our tests on 21 metals, its reflectance near 633 nm missed the measured one by 4 percentage points in the median, but by 19 to 28 in copper, TiN and AuAl₂, and in an earlier test by 38 in VN."}, "notes": ["The spectrum is that of independent particles, without local fields or spin–orbit coupling. The free electrons' damping isn't calculated, but taken as 0.1 eV. The transitions between bands are smeared by 0.1 eV, and their lifetimes, which would smooth peaks and dips, are left out.", "A reflectance is a flat surface's at normal incidence, and the colour is that of its mirror reflection in daylight. They and ε are means over polarisations. The film is free-standing and has that mean ε, and the sunlight is AM1.5G. The sphere is far smaller than the wavelength, and a value for a range is a mean over photon energy. The dip is the lowest clear local minimum from 390 to 750 nm, and its place is only rough."], "caution": "Some of these results are doubtful; see the notes after them.", "values": {"unscreened_plasma_energy_of_free_electrons_eV": null, "polarisation_of_plasmon_and_onset": "none, as they are those of the mean ε", "lowest_plasmon_eV": null, "interband_onset_eV": null, "reflectance_percent": {"450 nm": 34, "550 nm": 27, "633 nm": 24, "650 nm": 23}, "permittivity_at_633_nm": {"ε1": 8.5, "ε2": 1.6}, "dip_in_reflectance": {"wavelength_nm": 750, "reflectance_percent": 20}, "interband_ε2": {"0.5 eV": 2.5, "0.75 eV": 2.4, "1 eV": 9.1, "1.25 eV": 6.4, "1.5 eV": 2.4, "2 eV": 1.7, "3 eV": 7.6, "5 eV": 9.3}, "colour_CIELAB": {"L*": 59, "a*": -1, "b*": -8, "C*": 9}, "sunlight_absorbed_by_an_opaque_piece_percent": 72, "daylight_through_a_10_nm_film_percent": 65, "width_of_hyperbolic_range_eV": 0.0, "absorption_of_a_small_sphere_in_water_um2_per_um3": {"400 to 700 nm": 6.4, "700 to 1350 nm": 4.8}, "mean_interband_ε2_from_800_to_2500_nm": 5.1}, "structure": {"cell": {"a": 7.151, "b": 12.384, "c": 6.319}, "sites": [["Ba", "4b", 0, 0.1671, 0.25], ["Hf", "4a", 0.5109, 0, 0], ["Se", "4b", 0, 0.6721, 0.25], ["Se", "8c", 0.2415, 0.0861, 0.7553]], "relaxed_in": "r²SCAN+rVV10", "starting_structure": "a calculated one from the Alexandria database"}, "ground_state": {"method": "r²SCAN+rVV10", "program": "dft", "energy_above_hull_meV_per_atom": 61, "magnetic_order": "none"}, "notes_on_the_results": {"notes": ["In this method it is a semimetal, whose few free carriers depend on how the Fermi level is smeared. Their plasma energy comes out about 0.3 eV (0.3 along a, 0.3 along b and 0.2 along c), which is too rough to count as a value, and the plasmon gets none either.", "Up to 8 eV, the mean ε₂ of the transitions between bands has local peaks of 12 at 1.1 eV, 8.5 at 2.9 eV, 11 at 4.8 eV and 8.1 at 6.1 eV. It is already over 1 at 0.3 eV, the lowest energy that is looked at, so no onset is given.", "At 633 nm, by axis, ε is 9.9 + 1.8i along a, 10 + 1.9i along b and 5.6 + 1.0i along c. Depending on the polarisation, it reflects 27% along a, 28% along b and 17% along c, a contrast of 10 points by the unrounded values.", "Between 0.5 and 5 eV, a small sphere of it in water absorbs with its most prominent peak at 1.43 eV, where its cross-section for each volume is 8.5 μm² per μm³ and ε is −0.54 + 5.6i for the polarisation that absorbs most. By 5 eV that cross-section has risen further, to 41. The sphere's plasmon needs ε₁ near −3.5 and a small ε₂.", "From 6.44 eV to 7.46 eV, ε₁ is negative for one polarisation and positive for another, and that is the widest of several such stretches. But to count as hyperbolic it has to be larger in size than ε₂ in both, and no such range is 0.05 eV wide. Within that stretch it comes nearest at 7.12 eV, where ε is −0.96 + 5.1i along a, −0.93 + 5.1i along b and 1.2 + 5.1i along c.", "The remaining notes are on the crystal's structure and ground state.", "The crystal lies 61 meV per atom above another structure of this formula, one from our own calculations in space group Pnma.", "The ground state's bands, in r²SCAN+rVV10, touch or overlap only slightly, and that functional can close a real gap."]}, "run_times": {"this_property": ["r²SCAN+rVV10 single point with independent-particle optics (10 atoms, 216 k-points, 181 bands, k·p interpolation between the k-points): 3.1 min on 4 vCPUs (AMD EPYC)."]}}